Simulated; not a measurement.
{"formula": "NbNi14Al", "space_group": "P4/mmm", "property": "orbital make-up of the electronic states", "method": {"name": "r²SCAN, with Löwdin's projections of the states", "program": "our DFT code", "known_error": "In our tests on 61 crystals, our DFT code and VASP agreed within 0.05 eV on a centre and 1 point on a share nine times in ten, but another choice of orbitals often changes a share by 10 to 60% of itself, and typically moves a centre by 0.1 eV, or by 0.3 for an early metal's d and 0.7 for a metal's p."}, "notes": ["Our DFT code projects the states on free atoms' orbitals, made orthogonal by Löwdin's method, and our own script averages over energy, so counts and shares are approximate.", "A shell's centre is the mean energy of the middle 80% of its filled states, over all its element's atoms, and its marks are the means around their 10% and 90% points. Its count includes its share of the bonds, so a formally empty shell has one too.", "Energies are from the Fermi level, and states are counted down to −12 eV, or −17 for Nb 4d and Al 3p. A shell may have gaps between its marks, so its centre is a mean and needn't be a level. Weight in a distant band can pull a mark far out, and the centre too.", "Densities of states are of both spins, and are converged to about 5%, except beside narrow peaks and in dips. Those at the Fermi level are averaged over about 0.1 eV, so beside a steep edge they take in its tail.", "The rest of the states lies in shells that aren't named, such as most elements' outer s, or in no orbital, as between the atoms. Most metals' empty p shells aren't projected on, so their neighbours' counts and shares take in part of that weight.", "The remaining notes are on the crystal's structure and ground state.", "r²SCAN can give a metal moments that are too large, or that the real one lacks, and can choose the wrong order."], "values": {"filled_shells": {"Nb 4d": {"electrons_per_atom": 4.4, "centre_eV": -3.56, "lower_mark_eV": -5.5, "upper_mark_eV": -1.0}, "Ni 3d": {"electrons_per_atom": 8.8, "centre_eV": -2.23, "lower_mark_eV": -4.2, "upper_mark_eV": -0.7}, "Al 3p": {"electrons_per_atom": 2.6, "centre_eV": -4.35, "lower_mark_eV": -6.8, "upper_mark_eV": -1.6}}, "states_at_the_fermi_level_per_eV_per_atom": 1.03, "mean_states_per_eV_per_atom_in_ranges_from_the_fermi_level": {"−1.5 to 0 eV": 1.72, "−0.3 to 0 eV": 0.97, "0 to 0.3 eV": 0.99, "0 to 1.5 eV": 0.64}, "shares_at_the_fermi_level_percent": {"Ni 3d": 91, "Nb 4d": 2, "Al 3p": 1, "the rest": 6}, "states_at_the_fermi_level_per_eV_per_atom_of_its_element": {"Nb 4d": 0.39, "Ni 3d": 1.07, "Al 3p": 0.19}}, "structure": {"cell": {"a": 5.003, "c": 7.052}, "sites": [["Nb", "1a", 0, 0, 0], ["Ni", "1b", 0, 0, 0.5], ["Ni", "1d", 0.5, 0.5, 0.5], ["Ni", "2e", 0, 0.5, 0.5], ["Ni", "2f", 0, 0.5, 0], ["Ni", "8r", 0.2525, 0.2525, 0.2574], ["Al", "1c", 0.5, 0.5, 0]], "relaxed_in": "r²SCAN", "starting_structure": "a calculated one from the Alexandria database"}, "ground_state": {"method": "r²SCAN", "program": "our DFT code", "energy_above_hull_meV_per_atom": 47, "magnetic_order": "ferromagnetic"}, "notes_on_the_results": {"notes": ["Within 1.5 eV of the Fermi level the density of states, per eV and atom and averaged over about 0.1 eV, is highest (2.74) at the lower end of that range. Within 1.5 eV of the Fermi level it is lowest (0.46) at the upper end of that range."]}, "run_times": {"this_property": ["Our DFT code, r²SCAN single point with density of states (16 atoms, 245 k-points, 1,690-point k-mesh for the density of states, spin-polarised): 70 s on 16 vCPUs (AMD EPYC)."]}}